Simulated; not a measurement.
{"formula": "TiSn3O8", "space_group": "Immm", "property": "elastic stiffness", "method": {"name": "r²SCAN, from the stresses under strains of about 1% with the atoms relaxed, at 0 K", "program": "dft", "known_error": "In our tests of r²SCAN on semiconductors and insulators without moments, the bulk modulus was typically 6% from the measured one (167 crystals), and the shear modulus 4%, mostly too high (57)."}, "notes": ["The constants are the independent ones, in Voigt's notation, with x along a and y in the plane of a and b.", "The first three moduli are a polycrystal's, as Hill's means of Reuss's and Voigt's bounds, and they give the sound speeds and the Debye temperature. The hydrostatic bulk modulus is a single crystal's, in the limit of zero pressure. The minimum conductivity is Cahill's estimate of what vibrations alone would carry in the same solid fully disordered, at high temperature, and isn't the crystal's.", "An elastically stable crystal can still have unstable vibrations.", "The values leave out spin–orbit coupling.", "The remaining notes are on the crystal's structure and ground state.", "The gap in r²SCAN is typically 20 to 30% too narrow, by our tests."], "structure": {"cell": {"a": 6.291, "b": 6.669, "c": 6.681}, "sites": [["Ti", "2a", 0, 0, 0], ["Sn", "2b", 0, 0.5, 0.5], ["Sn", "4f", 0.2492, 0.5, 0], ["O", "4g", 0, 0.2997, 0], ["O", "4h", 0, 0.1964, 0.5], ["O", "8m", 0.2392, 0, 0.1906]], "relaxed_in": "r²SCAN", "starting_structure": "an ordered model of a disordered alloy, made by putting other elements into a structure from the Materials Project or the Crystallography Open Database and relaxing it with the learned potential PET-OMat"}, "values": {"bulk_modulus_GPa": 214, "shear_modulus_GPa": 101, "young_modulus_GPa": 263, "poisson_ratio": 0.3, "elastically_stable": true, "elastic_constants_GPa": {"C11": 447, "C12": 156, "C13": 153, "C22": 439, "C23": 12.8, "C33": 427, "C44": 40.0, "C55": 99.0, "C66": 111}, "density_g_per_cm3": 6.3, "hydrostatic_bulk_modulus_GPa": 210, "bulk_modulus_bounds_GPa": [210, 217], "shear_modulus_bounds_GPa": [86.9, 116], "universal_anisotropy_index": 1.7, "bulk_over_shear_modulus": 2.11, "young_moduli_along_x_y_z_GPa": [339, 380, 370], "linear_compressibilities_along_x_y_z_per_TPa": [0.9, 1.9, 1.96], "longitudinal_sound_speed_km_per_s": 7.44, "transverse_sound_speed_km_per_s": 4.01, "mean_sound_speed_km_per_s": 4.48, "debye_temperature_K": 587, "minimum_lattice_thermal_conductivity_W_per_m_K": 1.7}, "ground_state": {"method": "r²SCAN", "program": "dft", "energy_above_hull_meV_per_atom": 28, "magnetic_order": "none"}, "run_times": {"this_property": ["r²SCAN relaxation in a fixed cell for the elastic constants, 6 runs (12 atoms, 5×5×5 k-mesh): from 6 s (4 steps) to 12 s (5 steps) on 16 vCPUs (AMD EPYC), summing to 47 s.", "r²SCAN relaxation in a fixed cell for the elastic constants (12 atoms, 5×5×5 k-mesh, 1 step): 7 s on 4 vCPUs (AMD EPYC).", "Together these used 13 vCPU-minutes."]}}